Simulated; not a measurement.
{"formula": "Rb2Ni(SO4)2·6H2O", "space_group": "P2_1/c", "property": "lattice thermal conductivity", "of": {"temperature_K": 300}, "method": {"name": "the phonons' Boltzmann equation with three-phonon, four-phonon and isotope scattering but none by spins, and wave-like tunnelling between branches, on forces from r²SCAN+U", "program": "The DFT code, phono3py 4.13 and FourPhonon 1.3, with our own scripts for the force constants", "known_error": "In our tests near 300 K, some in PBEsol, crystals that were too anharmonic for this method or had imaginary modes came out at 0.3 to 4 times the measured value."}, "notes": ["The forces are those of the ferromagnetic state that was calculated, at 0 K. Heat that the spins carry is left out, and so is their scattering of phonons. That scattering would lower the lattice's part, above all where the spins are disordered. In our test at 300 K, MnF₂, MnO and MnTe, and NiO and Fe₂O₃ with a U, came out at 0.7 to 1.4 times their measured conductivities, but Cr₂O₃ at 3.4 times.", "Wavevectors q are in the reciprocal axes of the conventional cell.", "The remaining notes are on the crystal's structure and ground state.", "In our tests on oxides of divalent Mn or Ni, the gap in r²SCAN with a U was mostly too narrow, by up to 1.8 eV.", "r²SCAN+U can choose the wrong magnetic order, or give one to a crystal that really has none."], "caution": "Some of these results are doubtful; see the notes after them.", "structure": {"cell": {"a": 6.234, "b": 12.349, "c": 9.077, "beta": 105.95}, "sites": [["Rb", "4e", 0.3477, 0.1513, 0.633], ["Ni", "2a", 0, 0, 0], ["H", "4e", 0.009, 0.6856, 0.645], ["H", "4e", 0.0731, 0.596, 0.772], ["H", "4e", 0.0855, 0.1254, 0.244], ["H", "4e", 0.3159, 0.0922, 0.2129], ["H", "4e", 0.3202, 0.6423, 0.5262], ["H", "4e", 0.3389, 0.557, 0.4046], ["S", "4e", 0.2702, 0.6376, 0.0958], ["O", "4e", 0.0247, 0.1108, 0.8315], ["O", "4e", 0.0576, 0.6761, 0.1222], ["O", "4e", 0.16, 0.1125, 0.1636], ["O", "4e", 0.2252, 0.571, 0.9554], ["O", "4e", 0.2993, 0.5648, 0.5014], ["O", "4e", 0.3944, 0.5704, 0.2278], ["O", "4e", 0.4109, 0.732, 0.0827]], "relaxed_in": "r²SCAN+U (U = 2.4 eV on Ni)", "starting_structure": "a measured one from the Crystallography Open Database"}, "values": {"conductivity_W_per_m_K": null}, "ground_state": {"method": "r²SCAN+U", "program": "dft", "energy_above_hull_meV_per_atom": 0, "magnetic_order": "ferromagnetic", "kind_of_order_is_decided_in_this_method": false}, "notes_on_the_results": {"notes": ["The conductivity isn't settled, since the calculation gives its phonons a mean width of 13.7% of their frequencies, which is too wide for the method, whose limit is 8%. That width may be the method's error, since the crystal has stiff bonds, with phonons up to 3505 cm⁻¹, and where such bonds swing, as in a molecular ion, this method can overstate four-phonon scattering. Without four-phonon scattering, whose calculated rates are unsure once they are so high, the mean width would be 4.4%. The fitted force constants give no imaginary phonon.", "The solution itself came to 0.98 W/(m K), as a mean over directions. That and the figures below may be far off, and count as no values. In our tests, crystals that were too anharmonic mostly came out at 0.4 to 0.9 times their measured conductivities, but CuI at 4 times. The force constants were fitted to the forces in 70 randomly displaced supercells, with Born charges found by perturbation theory with PBEsol+U, on the crystal as relaxed in that, with a U of 6.2 eV on Ni.", "By direction, the solution came to 0.81 W/(m K) along a, 1.00 along b and 1.12 along c.", "The heat capacity is 2.04 MJ/(m³ K). In displacements as large as classical thermal motion's, the cubic forces are 17% of the harmonic ones. The strongest bonds set that figure, which says little of a loosely held atom. Over all the modes, most of which carry little heat, the phonons' widths are on average 13.7% of their frequencies, and would be 4.4% without four-phonon scattering. Four-phonon collisions make 36% of the scattering of those that carry the heat.", "Half of the heat is carried by phonons below 32 cm⁻¹, and nine tenths below 161, in a spectrum that reaches 3505 and whose widest gap runs from 1683 to 3315. Half is carried by free paths of over 5.0 nm, in modes that hold 0.62% of the heat capacity. Half is carried by phonons that are faster than 1.6 km/s, and half by those that live longer than 2.7 ps. These medians follow whichever modes still carry the heat, so more scattering can raise them.", "By frequency, in steps of 25 cm⁻¹ from zero, the shares of the heat are 35, 37, 6, 6, 2, 3, 2, 3 and 1%, with 5% above 225. By branch, counted from the lowest at each wavevector, the first 6 carry 27, 28, 6, 5, 6 and 1%, and the other 180 together 27%.", "These are the 8 modes with the largest shares of the heat on this mesh of 75 wavevectors, each with its number of equivalent wavevectors, its frequency, speed and lifetime, and their joint share: branch 2 at q = (0, 1/3, 0), ×2, 17 cm⁻¹, 1.9 km/s, 16 ps, 7.1%; branch 1 at q = (0, 1/3, 1/5), ×4, 23 cm⁻¹, 2.0 km/s, 6.5 ps, 5.5%; branch 2 at q = (0, 0, 1/5), ×2, 19 cm⁻¹, 2.4 km/s, 10 ps, 5.5%; branch 1 at q = (0, 1/3, 0), ×2, 14 cm⁻¹, 1.6 km/s, 17 ps, 5.5%; branch 2 at q = (1/5, 0, −1/5), ×2, 24 cm⁻¹, 2.0 km/s, 6.4 ps, 3.5%; branch 5 at q = (0, 1/3, 0), ×2, 39 cm⁻¹, 3.6 km/s, 1.7 ps, 2.8%; branch 2 at q = (0, 1/3, 1/5), ×4, 27 cm⁻¹, 2.0 km/s, 3.5 ps, 2.8%; branch 1 at q = (0, 0, 1/5), ×2, 13 cm⁻¹, 1.5 km/s, 12 ps, 2.6%. The modes nearest Γ also stand for the longer waves that the mesh misses, so their shares, and those of the lowest frequencies, depend on the mesh. The four-phonon rates are sampled at random, so the lifetime and share of a mode that is scattered mostly that way can be far off.", "It would be 24% higher without four-phonon scattering, the same with one isotope of each element, and the same by relaxation times, which treat every collision as resisting the flow. Tunnelling between modes gives 74% of it, or 0.73 W/(m K), which is left out of the shares of the heat above. Our own correction for the longest sound waves, which phono3py's mesh samples poorly, gives 5% of the conductivity. In grains of 100 nm, whose walls scatter every phonon, it is 0.95 W/(m K), or 97% as much. That includes 0.73 W/(m K) of tunnelling, which was calculated again with the walls' scattering added to the modes' widths. Of the heat in those grains, tunnelling aside, half is carried below 34 cm⁻¹ and nine tenths below 173, and the lowest three branches carry 58%. With tunnelling, the conductivity within such a grain is 0.79 W/(m K) along a, 0.96 along b and 1.09 along c. Tunnelling isn't calculated again for the mean values without four-phonon scattering and with one isotope of each element, but is held at 0.73 W/(m K).", "By the fitted force constants, the lowest optical mode at Γ is 37 cm⁻¹, moving the atoms mostly along a, with 42% of its kinetic energy on O, 32% on Rb, 13% on Ni and 12% on S; and the lowest mode of the waves that double the cell, at q = (0, 1/2, 0), is 21 cm⁻¹, moving the atoms mostly along a, with 41% of its kinetic energy on O, 34% on Rb, 12% on S and 11% on Ni. Under 40 cm⁻¹ the fit can be off by tens of cm⁻¹, and can hide a weak instability. A mode can be low because its atoms are heavy, so these shares needn't show which atom is held most loosely.", "At 300 K its phonons are strongly damped. Heat then also shifts their frequencies, which is left out, and can change the value by a third or more. The widths and the four-phonon share may be too high, and the conductivity too low, since the crystal has stiff bonds, with phonons up to 3505 cm⁻¹, and where such bonds swing, as in a molecular ion, this method can overstate four-phonon scattering. Hydrogen's zero-point motion is large, and its effect on the force constants is left out. In our test, r²SCAN gave LiH 1.5 times its measured conductivity, and NaH 3 times a pressed pellet's.", "A separate calculation of its harmonic spectrum, by frozen waves, found no imaginary mode at its own wavevectors.", "The remaining notes are on the crystal's structure and ground state.", "The magnetic order is undecided, since the lowest states are too close to rank with confidence."]}, "run_times": {"this_property": ["Drawing of randomly displaced supercells: 20 s on 4 vCPUs (Intel Xeon).", "r²SCAN+U single point, 74 runs (spin-polarised): from 13 s (186 atoms, 2 k-points) to 2.0 min (310 atoms, 2 k-points) on 16 vCPUs, summing to 68 min.", "PBEsol+U single point, 2 runs (62 atoms, spin-polarised): 21 s (20 k-points) and 50 s (63 k-points) on 16 vCPUs (Intel Xeon).", "PBEsol+U relaxation (62 atoms, 20 k-points, spin-polarised, 6 steps): 41 s on 16 vCPUs (Intel Xeon).", "PBEsol+U single point with band energies, 2 runs (62 atoms, 63 k-points, spin-polarised): 95 s (bands at 22 k-points) and 3.3 min (bands at 70 k-points) on 16 vCPUs (Intel Xeon).", "PBEsol+U DFPT permittivity and Born charges with their ground state (62 atoms, 20 k-points, further k-points of its own for the field's response, spin-polarised): 3.2 min on 16 vCPUs (Intel Xeon).", "phono3py and FourPhonon, phonon Boltzmann transport with three-phonon scattering and randomly sampled four-phonon processes, after a fit of force constants to given forces (62 atoms, 75 three-phonon q-points): 28 min on 32 vCPUs (Intel Xeon).", "Together these used 36 vCPU-hours."]}}